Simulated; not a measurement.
{"formula": "RbPdF3", "space_group": "Pm-3m", "property": "electronic permittivity and Born charges", "method": {"name": "HSE06 perturbation theory, with the ions held, on the structure from r²SCAN, in its magnetic order", "program": "dft", "known_error": "In our tests of HSE06 on 15 magnetic insulators, beside four in which it gave no value or didn't finish, the electronic permittivity was typically 6% from the measured one, and no crystal's mean error was much over 10%, except in two compounds of Eu, whose values were 20 and 51% too high, but no tested crystal had a moment on a 4d or 5d metal."}, "notes": ["The indices and the reflectance, at normal incidence, hold well below the gap and above the vibrations, and the polarisability is by Clausius and Mossotti's relation.", "Tensors have x along a and y in the plane of a and b, and a Born tensor is that of the atom at its site's listed position, with a row for each direction of the field.", "The structure's stability wasn't tested in HSE06.", "The remaining notes are on the crystal's structure and ground state.", "r²SCAN can choose the wrong magnetic order, or give one to a crystal that really has none."], "caution": "The crystal's structure or ground state is in some doubt; see the notes after the results.", "values": {"electronic_permittivity": 3.18, "refractive_index": 1.78, "principal_refractive_indices": [1.784, 1.784, 1.784], "birefringence": 0.0, "reflectance_below_the_gap": 0.079, "electronic_polarisability_Å3_per_formula_unit": 7.99, "electronic_permittivity_tensor": [[3.18, 0, 0], [0, 3.18, 0], [0, 0, 3.18]], "born_charges_e": [{"site": "Rb", "mean": 1.26}, {"site": "Pd", "mean": 2.5}, {"site": "F", "mean": -1.26, "tensor": [[-2.26, 0, 0], [0, -0.75, 0], [0, 0, -0.75]]}]}, "structure": {"cell": {"a": 4.3}, "sites": [["Rb", "1a", 0, 0, 0], ["Pd", "1b", 0.5, 0.5, 0.5], ["F", "3c", 0, 0.5, 0.5]], "relaxed_in": "r²SCAN", "starting_structure": "a calculated one from the Materials Project"}, "ground_state": {"method": "r²SCAN", "program": "dft", "energy_above_hull_meV_per_atom": 0, "magnetic_order": "antiferromagnetic"}, "notes_on_the_results": {"notes": ["The remaining notes are on the crystal's structure and ground state.", "Learned potentials relaxed some other structures of this formula and put them higher, and DFT didn't calculate them, so one may still be lower.", "Without a U, the gap in r²SCAN of a compound with moments on an open d shell can be several times too narrow."]}, "run_times": {"this_property": ["HSE06 single point (10 atoms, 3×3×3 k-mesh, spin-polarised): 14 s on 16 vCPUs (AMD EPYC).", "HSE06 DFPT permittivity and Born charges with their ground state (10 atoms, 3×3×3 k-mesh, further k-points of its own for the field's response, spin-polarised): 67 s on 16 vCPUs (AMD EPYC).", "Together these used 22 vCPU-minutes."]}}